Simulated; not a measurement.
{"formula": "TlSbSeS", "space_group": "P-1", "property": "effective masses", "method": {"name": "r²SCAN+rVV10 without spin–orbit coupling or phonons, as the bare bands' conductivity masses, averaged over each edge's carriers at 300 K", "program": "The DFT code and BoltzTraP2 26.3.1", "known_error": "In our tests against HSE06 with spin–orbit coupling, r²SCAN's mean masses were 8% off for the electrons of 12 semiconductors and 13% off for the holes of nine, which were mostly too light."}, "notes": ["A carrier's mass is the harmonic mean over directions.", "The distance to the next band is the least at one k-point, among the states within 0.1 eV of the edge.", "Spin–orbit coupling on its heavy atoms can change the masses markedly.", "Coordinates of k are in the reciprocal axes of the conventional cell.", "The remaining notes are on the crystal's structure and ground state.", "Without spin–orbit coupling, a narrow gap in r²SCAN+rVV10 of a compound of Sb, Te, Hg or Tl can be too wide as well as too narrow."], "caution": "Some of these results are doubtful; see the notes after them.", "structure": {"cell": {"a": 6.14, "b": 6.333, "c": 7.06, "alpha": 72.11, "beta": 59.8, "gamma": 81.96}, "sites": [["Tl", "2i", 0.1156, 0.3692, 0.2161], ["Sb", "2i", 0.3737, 0.0979, 0.7585], ["Se", "2i", 0.2147, 0.839, 0.2501], ["S", "2i", 0.4432, 0.733, 0.6814]], "relaxed_in": "r²SCAN+rVV10", "starting_structure": "a calculated one, made by putting other elements into a structure from the Materials Project or the Crystallography Open Database and relaxing it with the learned potential PET-OMat"}, "values": {"electron_mass_mₑ": 0.34, "electron_masses_by_direction_mₑ": {"at 2° from a": 0.19, "at 15° from b": 0.37, "at 13° from the normal to the ab plane": 1.2}, "electron_density_of_states_mass_mₑ": 1.0, "effective_density_of_conduction_states_at_300_K_per_cm3": 2.7e+19, "conduction_bottom_at": "zone-boundary point k = (0.5, 0, 0.5)", "distance_to_the_next_conduction_band_eV": 0.35, "hole_mass_mₑ": 0.53, "hole_masses_by_direction_mₑ": {"at 20° from b": 0.33, "at 21° from [11−1]": 0.6, "at 5° from [101]": 1.0}, "hole_density_of_states_mass_mₑ": 0.57, "effective_density_of_valence_states_at_300_K_per_cm3": 1.1e+19, "valence_top_at": "zone-boundary point k = (0.5, 0.5, 0.5)", "distance_to_the_next_valence_band_eV": 0.31}, "ground_state": {"method": "r²SCAN+rVV10", "program": "dft", "energy_above_hull_meV_per_atom": 15, "magnetic_order": "none"}, "notes_on_the_results": {"notes": ["HSE06 puts the conduction bottom near k = (0.52, 0.36, 0.29), so the electrons' masses may differ from these."]}, "run_times": {"this_property": ["r²SCAN+rVV10 single point with band energies, 5 runs (8 atoms, 100 k-points): from 6 s (bands at 141 k-points) to 13 s (bands at 320 k-points) on 16 vCPUs, summing to 55 s.", "r²SCAN+rVV10 single point with band energies (8 atoms, 100 k-points, bands at 1 k-point): 20 s on 4 vCPUs (Intel Xeon).", "BoltzTraP2, band interpolation and Boltzmann transport (8 atoms, 4 bands, 649 irreducible k-points): 13 s on 4 vCPUs (AMD EPYC).", "Together these used 17 vCPU-minutes."]}}